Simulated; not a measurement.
{"material": "amorphous Al₂Zr₂O₇ on Si", "family": "amorphous insulators on silicon, germanium and other cubic channels", "design": {"channel": "Si", "host": "Al", "guest": "Zr", "share": 0.5, "nitrogen": 0}, "what": "one periodic stack of amorphous Al₂Zr₂O₇ and Si(001), with two interfaces", "formula": "Al22Zr22O93Si88", "method": "A stack is periodic, with two abrupt interfaces on Si(001), and has no native oxide, interlayer, hydrogen or fixed charge. The insulator has just enough extra anions to take the electrons of the faces' cut bonds. The insulator was melted and quenched between the faces by the learned potential PET-MAD, with every mass set to 25 u, under restraints that keep the channel whole, its back bonds free of anions, the anions apart and the film unpolarised. Then r²SCAN relaxed it for up to about eight steps at one k-point, with the channel's inner planes held, and lined up the two sides by the potentials at their atoms. The insulator's edges are medians over 6 cells of the glass alone, which PET-MAD quenched and r²SCAN relaxed. They are from PBE0 with 1/ε∞ of exact exchange, in one snapshot of PET-MAD's zero-point and 300 K vibrations. The channel's edges are HSE06's at r²SCAN's lattice, with the valence edge raised as spin–orbit coupling raises r²SCAN's. The code is our DFT code, but for the channel's lattice and spin–orbit shift and the glass's ε∞, which are VASP's.", "check_against_measurements": {"summary": "This method failed its check, against internal photoemission from one group on 12 channels and photoemission from seven groups on silicon. Between channels, a change in the insulator's conduction edge over the channel's valence edge was 0.68 eV off (root mean square), where 0.5 was allowed and predicting no change gives 0.70. A change of insulator was 0.69 eV off for electrons, against 0.64, and 0.87 for holes, against 0.92. Without silica, both were about twice as far off as predicting no change. Against internal photoemission, the conduction edges of insulators other than silica lay 0.5 eV too low on silicon, on average, and 0.5 eV too high on germanium. Barriers for holes were 0.7 eV too high on average, and Al₂O₃'s and HfO₂'s on silicon 0.9 to 2.3 eV too high. Nine of the alloy channels weren't compared, SiGe among them. The channel's gap, which the barrier for electrons subtracts, is unchecked, as are the density, the permittivity and the bonds.", "properties": {}}, "caveats": ["The potential feels no long-range field, and it sets where the ions near the interface end up, and so the interface's dipole. Melting eight pairs again in r²SCAN moved their mean barriers by up to 0.7 eV, and the standard errors leave that out.", "A stack has a gap if r²SCAN gives it over 0.3 eV at its one k-point. The others are averaged in, and the mean is unsound if they are the majority.", "By our own rule, a cell is partly crystallised if its cations' strongest Bragg peak is over half a perfect crystal's. Glassy ones have 0.15 to 0.4 of it, and some lie between.", "The hybrid's gaps of these glasses can miss those of real films by about 2 eV either way. Silica's is 9.9 eV against a measured 8.9 (Afanas'ev and Stesmans, 2000)."], "against_photoemission": "This very pair wasn't compared. In the check's Al₂O₃ on Si, the insulator's conduction edge over the channel's valence edge is 1.37 eV below the median of 4 series of measurements (whose values span 0.6 eV), and the barrier for holes is 1.87 eV above the median of 6 series of measurements (whose values span 1.0 eV). In the check's Al₂Hf₂O₇ on Si, the insulator's conduction edge over the channel's valence edge is 0.76 eV below one group's measured value, and the barrier for holes is 1.77 eV above one group's measured value. In the check's AlLaO₃ on Si, the insulator's conduction edge over the channel's valence edge is within 0.1 eV of one group's measured value, and the barrier for holes is 0.36 eV above what follows from that group's gap of the insulator. In the check's ZrO₂ on Si, the insulator's conduction edge over the channel's valence edge is 0.57 eV below the median of 3 series of measurements (whose values span 1.0 eV), and the barrier for holes is 0.30 eV above the median of 3 series of measurements (whose values span 0.6 eV). This design may miss by another amount.", "this_stack": {"electron_barrier_ev": 0.864, "hole_barrier_ev": 4.356, "r2scan_gap_at_one_k_point_ev": 1.144}, "mean_of_all_stacks": {"electron_barrier_ev": 1.27, "hole_barrier_ev": 3.947, "percent_with_a_gap": 100.0}, "partly_crystallised": false, "strongest_bragg_peak_of_the_cations": 0.205, "mean_atom_of_the_channel_faces": {"bonds_to_insulator_anions": 2.062, "bonds_to_insulator_cations": 0.0, "bonds_along_the_face": 0.0, "share_with_under_four_bonds": 0.0}, "largest_force_left_ev_angstrom": 0.585, "quench_ps": 13.8, "structure_from_learned_potential": {"lattice_angstrom": [[10.88, 0.0, 0.0], [0.0, 10.88, 0.0], [0.0, 0.0, 30.618]], "sites_fractional": [["Si", 0.0151, 0.0214, 0.4423], ["Si", 0.2346, 0.2172, 0.4437], ["Si", 0.9886, 0.4821, 0.436], ["Si", 0.2828, 0.7735, 0.447], ["Si", 0.4853, 0.9919, 0.4471], ["Si", 0.786, 0.2762, 0.4409], ["Si", 0.5313, 0.5226, 0.4506], ["Si", 0.7535, 0.7187, 0.4488], ["Si", 0.1372, 0.3704, 0.3997], ["Si", 0.3794, 0.1218, 0.398], ["Si", 0.1271, 0.8702, 0.4029], ["Si", 0.3854, 0.6258, 0.4041], ["Si", 0.6273, 0.3776, 0.4024], ["Si", 0.8807, 0.1286, 0.3967], ["Si", 0.6393, 0.8769, 0.4081], ["Si", 0.874, 0.6204, 0.3952], ["Si", 0.0066, 0.2534, 0.354], ["Si", 0.2484, 0.9967, 0.3556], ["Si", 0.0023, 0.7516, 0.3558], ["Si", 0.2575, 0.5042, 0.3574], ["Si", 0.5026, 0.2533, 0.3565], ["Si", 0.75, 0.9996, 0.357], ["Si", 0.5081, 0.7546, 0.3588], ["Si", 0.7451, 0.4977, 0.3539], ["Si", 0.125, 0.125, 0.3109], ["Si", 0.375, 0.375, 0.3109], ["Si", 0.125, 0.625, 0.3109], ["Si", 0.375, 0.875, 0.3109], ["Si", 0.625, 0.125, 0.3109], ["Si", 0.875, 0.375, 0.3109], ["Si", 0.625, 0.625, 0.3109], ["Si", 0.875, 0.875, 0.3109], ["Si", 0.0, 0.0, 0.2665], ["Si", 0.25, 0.25, 0.2665], ["Si", 0.0, 0.5, 0.2665], ["Si", 0.25, 0.75, 0.2665], ["Si", 0.5, 0.0, 0.2665], ["Si", 0.75, 0.25, 0.2665], ["Si", 0.5, 0.5, 0.2665], ["Si", 0.75, 0.75, 0.2665], ["Si", 0.125, 0.375, 0.2221], ["Si", 0.375, 0.125, 0.2221], ["Si", 0.125, 0.875, 0.2221], ["Si", 0.375, 0.625, 0.2221], ["Si", 0.625, 0.375, 0.2221], ["Si", 0.875, 0.125, 0.2221], ["Si", 0.625, 0.875, 0.2221], ["Si", 0.875, 0.625, 0.2221], ["Si", 0.0, 0.25, 0.1777], ["Si", 0.25, 0.0, 0.1777], ["Si", 0.0, 0.75, 0.1777], ["Si", 0.25, 0.5, 0.1777], ["Si", 0.5, 0.25, 0.1777], ["Si", 0.75, 0.0, 0.1777], ["Si", 0.5, 0.75, 0.1777], ["Si", 0.75, 0.5, 0.1777], ["Si", 0.125, 0.125, 0.1332], ["Si", 0.375, 0.375, 0.1332], ["Si", 0.125, 0.625, 0.1332], ["Si", 0.375, 0.875, 0.1332], ["Si", 0.625, 0.125, 0.1332], ["Si", 0.875, 0.375, 0.1332], ["Si", 0.625, 0.625, 0.1332], ["Si", 0.875, 0.875, 0.1332], ["Si", 0.9981, 0.0008, 0.0873], ["Si", 0.2486, 0.252, 0.0871], ["Si", 0.0034, 0.5002, 0.0881], ["Si", 0.253, 0.745, 0.0882], ["Si", 0.5009, 0.9984, 0.0884], ["Si", 0.7421, 0.2567, 0.0887], ["Si", 0.4983, 0.5009, 0.0856], ["Si", 0.7486, 0.7529, 0.0868], ["Si", 0.1365, 0.3883, 0.0415], ["Si", 0.3679, 0.1154, 0.0442], ["Si", 0.1236, 0.8671, 0.0444], ["Si", 0.3691, 0.62, 0.0396], ["Si", 0.6159, 0.3706, 0.0383], ["Si", 0.8712, 0.1367, 0.0456], ["Si", 0.6274, 0.8819, 0.0406], ["Si", 0.8736, 0.6225, 0.044], ["Si", 0.9898, 0.2741, 0.0023], ["Si", 0.2665, 0.9658, 0.9989], ["Si", 0.0104, 0.7329, 0.9987], ["Si", 0.2186, 0.5318, 0.9753], ["Si", 0.4896, 0.2244, 0.9951], ["Si", 0.7228, 0.0458, 0.9984], ["Si", 0.4833, 0.7705, 0.9977], ["Si", 0.7779, 0.4735, 0.9994], ["O", 0.7224, 0.6176, 0.7852], ["O", 0.7012, 0.535, 0.8708], ["O", 0.7138, 0.9642, 0.5403], ["Al", 0.9862, 0.1844, 0.8585], ["Zr", 0.53, 0.4349, 0.5606], ["O", 0.3797, 0.8747, 0.9841], ["O", 0.7339, 0.1245, 0.5953], ["O", 0.9254, 0.5214, 0.5473], ["O", 0.5015, 0.632, 0.8802], ["O", 0.2289, 0.3249, 0.8566], ["O", 0.1215, 0.1223, 0.4537], ["Al", 0.6955, 0.6824, 0.596], ["O", 0.7089, 0.3421, 0.5708], ["O", 0.2981, 0.2304, 0.4916], ["Zr", 0.0035, 0.9304, 0.6617], ["Zr", 0.4001, 0.4174, 0.6685], ["Zr", 0.2125, 0.2742, 0.7891], ["O", 0.3728, 0.2493, 0.649], ["Zr", 0.9175, 0.7531, 0.89], ["O", 0.0395, 0.7646, 0.5407], ["O", 0.0651, 0.8723, 0.8902], ["O", 0.2381, 0.9519, 0.5506], ["O", 0.2205, 0.1118, 0.7507], ["O", 0.9946, 0.9812, 0.5893], ["Zr", 0.1199, 0.5113, 0.7289], ["Zr", 0.8375, 0.4153, 0.8846], ["Al", 0.9173, 0.2634, 0.6988], ["O", 0.8973, 0.0566, 0.8818], ["O", 0.5155, 0.6647, 0.7239], ["O", 0.7925, 0.8098, 0.596], ["Zr", 0.5396, 0.8417, 0.8824], ["Zr", 0.7167, 0.0496, 0.7164], ["O", 0.2633, 0.7146, 0.59], ["O", 0.4266, 0.9769, 0.827], ["Zr", 0.651, 0.1391, 0.5345], ["Zr", 0.1088, 0.4742, 0.8557], ["O", 0.3908, 0.2572, 0.9565], ["Zr", 0.2306, 0.952, 0.869], ["O", 0.0591, 0.7619, 0.6508], ["O", 0.4999, 0.4113, 0.7224], ["O", 0.8036, 0.0312, 0.9528], ["Al", 0.1925, 0.6822, 0.6428], ["O", 0.1643, 0.4568, 0.7897], ["O", 0.7436, 0.2961, 0.921], ["Zr", 0.7307, 0.1386, 0.8949], ["O", 0.6068, 0.1325, 0.9792], ["O", 0.0493, 0.5713, 0.4718], ["Zr", 0.2178, 0.1624, 0.6864], ["O", 0.254, 0.729, 0.4959], ["O", 0.185, 0.4202, 0.9404], ["O", 0.2212, 0.6108, 0.8627], ["O", 0.7356, 0.529, 0.714], ["O", 0.6074, 0.7719, 0.8257], ["O", 0.3263, 0.6028, 0.9484], ["O", 0.7366, 0.212, 0.4855], ["Al", 0.3556, 0.7278, 0.7229], ["O", 0.5283, 0.4889, 0.7985], ["O", 0.6234, 0.1522, 0.6674], ["O", 0.5984, 0.9139, 0.6788], ["Al", 0.1487, 0.0329, 0.5901], ["Al", 0.4713, 0.1109, 0.6512], ["O", 0.3836, 0.06, 0.695], ["Zr", 0.5664, 0.2967, 0.7888], ["O", 0.9769, 0.6239, 0.7515], ["Al", 0.729, 0.462, 0.6639], ["O", 0.6607, 0.5725, 0.5547], ["O", 0.3415, 0.729, 0.6656], ["O", 0.0333, 0.2202, 0.8033], ["Al", 0.5963, 0.5346, 0.7457], ["O", 0.7369, 0.5368, 0.9532], ["Al", 0.4696, 0.1084, 0.8582], ["O", 0.1959, 0.0007, 0.9529], ["O", 0.9518, 0.9819, 0.4883], ["O", 0.3894, 0.214, 0.7984], ["O", 0.5578, 0.7594, 0.6074], ["O", 0.8208, 0.9874, 0.6646], ["O", 0.8996, 0.7913, 0.8191], ["O", 0.2077, 0.5321, 0.668], ["Al", 0.6946, 0.2552, 0.6263], ["O", 0.8154, 0.3224, 0.6588], ["O", 0.3541, 0.8195, 0.8909], ["O", 0.008, 0.3298, 0.8875], ["Al", 0.8482, 0.5163, 0.7634], ["Zr", 0.0034, 0.0082, 0.9367], ["Al", 0.6466, 0.6276, 0.9194], ["Zr", 0.0608, 0.7958, 0.7736], ["O", 0.9602, 0.579, 0.8885], ["O", 0.5915, 0.39, 0.6408], ["O", 0.7324, 0.3634, 0.7738], ["O", 0.4253, 0.5286, 0.6088], ["O", 0.2119, 0.6853, 0.7441], ["O", 0.8274, 0.2405, 0.843], ["Zr", 0.2242, 0.2436, 0.9204], ["Zr", 0.6716, 0.951, 0.616], ["O", 0.6392, 0.6251, 0.4603], ["O", 0.1732, 0.005, 0.647], ["O", 0.95, 0.8162, 0.9578], ["O", 0.2336, 0.34, 0.719], ["O", 0.8874, 0.3808, 0.4551], ["Zr", 0.3513, 0.1267, 0.5408], ["Al", 0.9691, 0.6382, 0.5139], ["O", 0.5809, 0.0181, 0.8918], ["O", 0.4937, 0.2494, 0.5545], ["O", 0.0125, 0.904, 0.728], ["O", 0.8388, 0.7372, 0.4943], ["Al", 0.7941, 0.4805, 0.5703], ["Al", 0.3415, 0.6543, 0.896], ["Zr", 0.3945, 0.0406, 0.7627], ["O", 0.4964, 0.036, 0.6007], ["O", 0.8915, 0.3797, 0.9844], ["Al", 0.5727, 0.8201, 0.7236], ["O", 0.7318, 0.7648, 0.8988], ["O", 0.3357, 0.1126, 0.8876], ["O", 0.0361, 0.177, 0.6787], ["Al", 0.8811, 0.2905, 0.7889], ["O", 0.38, 0.8875, 0.4545], ["O", 0.5043, 0.057, 0.4961], ["Al", 0.7498, 0.7767, 0.7965], ["Zr", 0.8918, 0.8959, 0.5409], ["O", 0.841, 0.1733, 0.74], ["O", 0.5734, 0.1189, 0.7562], ["O", 0.9156, 0.448, 0.8152], ["Al", 0.6004, 0.5983, 0.8325], ["O", 0.1133, 0.107, 0.8843], ["O", 0.4889, 0.4684, 0.4984], ["O", 0.1767, 0.8985, 0.8094], ["O", 0.222, 0.1729, 0.5817], ["O", 0.9567, 0.3915, 0.7326], ["Al", 0.4137, 0.6942, 0.614], ["O", 0.1009, 0.6287, 0.9768], ["O", 0.778, 0.5611, 0.6232], ["O", 0.424, 0.8602, 0.7447], ["Al", 0.2011, 0.7931, 0.5434], ["O", 0.5866, 0.2177, 0.848], ["O", 0.0499, 0.1906, 0.9619], ["O", 0.707, 0.8715, 0.7519], ["O", 0.5516, 0.7396, 0.95]]}, "structure_after_r2scan": {"lattice_angstrom": [[10.88, 0.0, 0.0], [0.0, 10.88, 0.0], [0.0, 0.0, 30.618]], "sites_fractional": [["Si", 0.0131, 0.0194, 0.4424], ["Si", 0.2331, 0.2114, 0.4478], ["Si", 0.9861, 0.4788, 0.4372], ["Si", 0.2797, 0.7731, 0.4485], ["Si", 0.4818, 0.9887, 0.4489], ["Si", 0.7833, 0.2757, 0.4409], ["Si", 0.529, 0.5214, 0.4487], ["Si", 0.749, 0.7155, 0.4482], ["Si", 0.1377, 0.3673, 0.4026], ["Si", 0.3776, 0.1208, 0.4005], ["Si", 0.126, 0.869, 0.4037], ["Si", 0.3816, 0.6261, 0.4047], ["Si", 0.6259, 0.3759, 0.4022], ["Si", 0.8794, 0.1281, 0.3974], ["Si", 0.6375, 0.8768, 0.4091], ["Si", 0.8743, 0.6185, 0.3957], ["Si", 0.0071, 0.253, 0.3548], ["Si", 0.248, 0.9965, 0.3563], ["Si", 0.0015, 0.7509, 0.3558], ["Si", 0.2552, 0.5016, 0.3579], ["Si", 0.5001, 0.2507, 0.3567], ["Si", 0.7493, 0.999, 0.3572], ["Si", 0.5065, 0.7538, 0.3591], ["Si", 0.7448, 0.4971, 0.3538], ["Si", 0.125, 0.125, 0.3109], ["Si", 0.375, 0.375, 0.3109], ["Si", 0.125, 0.625, 0.3109], ["Si", 0.375, 0.875, 0.3109], ["Si", 0.625, 0.125, 0.3109], ["Si", 0.875, 0.375, 0.3109], ["Si", 0.625, 0.625, 0.3109], ["Si", 0.875, 0.875, 0.3109], ["Si", 0.0, 0.0, 0.2665], ["Si", 0.25, 0.25, 0.2665], ["Si", 0.0, 0.5, 0.2665], ["Si", 0.25, 0.75, 0.2665], ["Si", 0.5, 0.0, 0.2665], ["Si", 0.75, 0.25, 0.2665], ["Si", 0.5, 0.5, 0.2665], ["Si", 0.75, 0.75, 0.2665], ["Si", 0.125, 0.375, 0.2221], ["Si", 0.375, 0.125, 0.2221], ["Si", 0.125, 0.875, 0.2221], ["Si", 0.375, 0.625, 0.2221], ["Si", 0.625, 0.375, 0.2221], ["Si", 0.875, 0.125, 0.2221], ["Si", 0.625, 0.875, 0.2221], ["Si", 0.875, 0.625, 0.2221], ["Si", 0.0, 0.25, 0.1777], ["Si", 0.25, 0.0, 0.1777], ["Si", 0.0, 0.75, 0.1777], ["Si", 0.25, 0.5, 0.1777], ["Si", 0.5, 0.25, 0.1777], ["Si", 0.75, 0.0, 0.1777], ["Si", 0.5, 0.75, 0.1777], ["Si", 0.75, 0.5, 0.1777], ["Si", 0.125, 0.125, 0.1332], ["Si", 0.375, 0.375, 0.1332], ["Si", 0.125, 0.625, 0.1332], ["Si", 0.375, 0.875, 0.1332], ["Si", 0.625, 0.125, 0.1332], ["Si", 0.875, 0.375, 0.1332], ["Si", 0.625, 0.625, 0.1332], ["Si", 0.875, 0.875, 0.1332], ["Si", 0.9961, 0.0019, 0.0879], ["Si", 0.2462, 0.2544, 0.087], ["Si", 0.0043, 0.4998, 0.0878], ["Si", 0.2528, 0.7468, 0.0882], ["Si", 0.5004, 0.9989, 0.0892], ["Si", 0.7393, 0.2593, 0.0893], ["Si", 0.4952, 0.5046, 0.0858], ["Si", 0.7493, 0.7533, 0.0869], ["Si", 0.1336, 0.3865, 0.0388], ["Si", 0.3673, 0.1174, 0.0459], ["Si", 0.1202, 0.8688, 0.0448], ["Si", 0.3687, 0.6247, 0.0385], ["Si", 0.6127, 0.3746, 0.0391], ["Si", 0.8685, 0.1383, 0.0472], ["Si", 0.6264, 0.8834, 0.041], ["Si", 0.8749, 0.6233, 0.0441], ["Si", 0.9792, 0.2756, 0.0027], ["Si", 0.2633, 0.9717, 0.0012], ["Si", 0.0134, 0.7308, 0.9982], ["Si", 0.224, 0.5284, 0.9803], ["Si", 0.4908, 0.2252, 0.9975], ["Si", 0.7215, 0.0481, 0.0013], ["Si", 0.4803, 0.7784, 0.9981], ["Si", 0.7717, 0.4788, 0.0002], ["O", 0.723, 0.6329, 0.7819], ["O", 0.7126, 0.561, 0.8717], ["O", 0.7073, 0.9645, 0.5434], ["Al", 0.9741, 0.1796, 0.8591], ["Zr", 0.5187, 0.4364, 0.5588], ["O", 0.3735, 0.8801, 0.985], ["O", 0.7125, 0.1267, 0.5972], ["O", 0.9154, 0.5241, 0.5519], ["O", 0.5067, 0.6418, 0.8801], ["O", 0.224, 0.3117, 0.8622], ["O", 0.1182, 0.1178, 0.4571], ["Al", 0.6845, 0.6839, 0.5978], ["O", 0.6948, 0.3453, 0.572], ["O", 0.2911, 0.2182, 0.4974], ["Zr", 0.9727, 0.9014, 0.6593], ["Zr", 0.3876, 0.415, 0.668], ["Zr", 0.1864, 0.2704, 0.7943], ["O", 0.3622, 0.2404, 0.6579], ["Zr", 0.9122, 0.7528, 0.888], ["O", 0.0293, 0.7607, 0.5424], ["O", 0.0626, 0.8703, 0.888], ["O", 0.2243, 0.946, 0.5563], ["O", 0.1883, 0.1141, 0.7515], ["O", 0.9774, 0.9742, 0.5897], ["Zr", 0.1204, 0.5066, 0.7352], ["Zr", 0.8255, 0.4135, 0.8721], ["Al", 0.9177, 0.2826, 0.6933], ["O", 0.8894, 0.0563, 0.8851], ["O", 0.5171, 0.6762, 0.7222], ["O", 0.7849, 0.8094, 0.6], ["Zr", 0.5311, 0.8525, 0.8801], ["Zr", 0.6969, 0.0774, 0.7204], ["O", 0.2521, 0.7077, 0.5913], ["O", 0.4193, 0.9678, 0.8312], ["Zr", 0.6422, 0.1402, 0.5338], ["Zr", 0.1292, 0.473, 0.8742], ["O", 0.3886, 0.2569, 0.9591], ["Zr", 0.2287, 0.949, 0.8695], ["O", 0.0451, 0.7373, 0.6515], ["O", 0.474, 0.4285, 0.7243], ["O", 0.8032, 0.0355, 0.9556], ["Al", 0.1851, 0.6684, 0.6441], ["O", 0.1374, 0.4521, 0.7984], ["O", 0.7304, 0.3137, 0.9153], ["Zr", 0.7223, 0.1436, 0.8999], ["O", 0.6085, 0.1362, 0.9787], ["O", 0.0425, 0.5651, 0.4749], ["Zr", 0.1994, 0.1645, 0.6877], ["O", 0.2466, 0.7286, 0.4973], ["O", 0.1798, 0.4198, 0.9381], ["O", 0.237, 0.6114, 0.8642], ["O", 0.7213, 0.5085, 0.7178], ["O", 0.607, 0.7807, 0.8247], ["O", 0.3348, 0.585, 0.9492], ["O", 0.7307, 0.2125, 0.486], ["Al", 0.351, 0.7238, 0.7231], ["O", 0.5412, 0.4909, 0.7998], ["O", 0.605, 0.1628, 0.6708], ["O", 0.5653, 0.9373, 0.68], ["Al", 0.1304, 0.028, 0.5948], ["Al", 0.4612, 0.0812, 0.6604], ["O", 0.3476, 0.04, 0.6981], ["Zr", 0.5292, 0.2909, 0.7868], ["O", 0.9765, 0.63, 0.7564], ["Al", 0.7136, 0.4594, 0.6652], ["O", 0.6508, 0.5745, 0.5565], ["O", 0.3314, 0.727, 0.6662], ["O", 0.0103, 0.2128, 0.8031], ["Al", 0.5827, 0.5427, 0.7461], ["O", 0.7238, 0.5543, 0.9578], ["Al", 0.4564, 0.1136, 0.8561], ["O", 0.1932, 0.018, 0.9554], ["O", 0.9455, 0.9777, 0.4881], ["O", 0.3613, 0.1909, 0.8041], ["O", 0.5483, 0.762, 0.6099], ["O", 0.7969, 0.9822, 0.6672], ["O", 0.8953, 0.8047, 0.8181], ["O", 0.2128, 0.5223, 0.6711], ["Al", 0.6718, 0.2575, 0.6268], ["O", 0.7987, 0.3231, 0.6568], ["O", 0.3485, 0.8204, 0.8945], ["O", 0.9892, 0.3314, 0.8828], ["Al", 0.8466, 0.5288, 0.7585], ["Zr", 0.9977, 0.0082, 0.9375], ["Al", 0.6478, 0.6451, 0.9208], ["Zr", 0.0568, 0.7982, 0.7744], ["O", 0.9608, 0.5776, 0.8811], ["O", 0.5755, 0.3916, 0.6433], ["O", 0.6926, 0.2813, 0.7653], ["O", 0.4165, 0.5294, 0.6078], ["O", 0.2094, 0.6818, 0.746], ["O", 0.81, 0.222, 0.8422], ["Zr", 0.2249, 0.2271, 0.9255], ["Zr", 0.6627, 0.9531, 0.617], ["O", 0.6362, 0.6224, 0.4614], ["O", 0.1301, 0.0002, 0.6527], ["O", 0.9528, 0.814, 0.9567], ["O", 0.2203, 0.3392, 0.7289], ["O", 0.8833, 0.3799, 0.4568], ["Zr", 0.3447, 0.1178, 0.548], ["Al", 0.9607, 0.6334, 0.5157], ["O", 0.578, 0.0275, 0.8892], ["O", 0.4863, 0.2482, 0.5575], ["O", 0.9999, 0.8896, 0.726], ["O", 0.8311, 0.7331, 0.4953], ["Al", 0.7826, 0.4813, 0.573], ["Al", 0.3509, 0.6558, 0.9], ["Zr", 0.351, 0.0236, 0.7664], ["O", 0.4784, 0.0333, 0.6047], ["O", 0.8802, 0.3799, 0.9848], ["Al", 0.5597, 0.8382, 0.7254], ["O", 0.7318, 0.7822, 0.8994], ["O", 0.333, 0.102, 0.8914], ["O", 0.0439, 0.2292, 0.6674], ["Al", 0.8499, 0.2642, 0.7862], ["O", 0.3778, 0.8849, 0.4588], ["O", 0.5008, 0.0537, 0.4987], ["Al", 0.7463, 0.7911, 0.7941], ["Zr", 0.8814, 0.8911, 0.539], ["O", 0.8609, 0.1727, 0.7325], ["O", 0.5332, 0.1015, 0.7552], ["O", 0.8517, 0.425, 0.8033], ["Al", 0.6066, 0.6092, 0.8324], ["O", 0.1064, 0.1046, 0.8841], ["O", 0.484, 0.466, 0.4969], ["O", 0.1882, 0.9103, 0.8051], ["O", 0.2156, 0.1626, 0.5891], ["O", 0.9509, 0.4181, 0.7239], ["Al", 0.4039, 0.6942, 0.6146], ["O", 0.1079, 0.6308, 0.9758], ["O", 0.7622, 0.5632, 0.6263], ["O", 0.4113, 0.8534, 0.7488], ["Al", 0.1901, 0.7886, 0.545], ["O", 0.5634, 0.2314, 0.8468], ["O", 0.0372, 0.1936, 0.9609], ["O", 0.697, 0.8899, 0.7512], ["O", 0.5449, 0.753, 0.9493]]}, "definitions": "The barrier for holes is the channel's valence edge less the insulator's, and that for electrons is the insulator's conduction edge less the channel's. By our own rule, the glass's valence edge passes over one filled level for every 20 anions, which in oxides usually puts it 0.2 to 0.7 eV under the highest, and with nitrogen can put it further. Its conduction edge passes over up to as many empty levels that are spread over fewer than ten atoms.", "run_times": ["r²SCAN and HSE06 on the channel's crystal in our DFT code (8 atoms): 26 s on 16 vCPUs (Intel Xeon).", "melt, quench and vibrations of the glass with PET-MAD, 6 runs (110 atoms): 1,083 to 4,447 s each on 4 vCPUs (AMD EPYC, Intel Xeon).", "r²SCAN relaxation of the glass in our DFT code, 6 runs (110 atoms): 102 to 348 s each on 16 vCPUs (AMD EPYC, Intel Xeon).", "levels of the glass in our DFT code, once with HSE06 and twice with dielectric-dependent PBE0, 6 runs (110 atoms): 188 to 1,112 s each on 16 vCPUs (AMD EPYC, Intel Xeon).", "melt and quench of the insulator on the channel with PET-MAD, 10 runs (225 atoms): 626 to 2,172 s each on 16 vCPUs (AMD EPYC, Intel Xeon).", "r²SCAN relaxation of the stack in our DFT code, 10 runs (225 atoms): 92 to 371 s each on 16 vCPUs (AMD EPYC, Intel Xeon)."]}